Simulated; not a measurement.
{"formula": "CoNi12Sb3", "space_group": "P4/mmm", "property": "magnetocrystalline anisotropy and orbital moments", "method": {"name": "r²SCAN with spin–orbit coupling, in the projected form, by second variation, summed by tetrahedra", "program": "dft", "known_error": "On 20 ferromagnetic metals in our tests, given their measured structures and orders, it had the measured easy direction for 16 and the anisotropy constant within a factor of two for 10, but another order can reverse its sign. r²SCAN has no unique form for spins that can tilt. On 60 random magnets with small cells, in the DFT code but with smearing, older PAW data and coarser k-meshes, the spin–orbit part in its multicollinear form, which we trust less, differed from the projected form's by a median of 21%, and had the other sign for 6. In the projected form, second variation came within 10% of self-consistent runs for 56 of the 58 of those that had both."}, "notes": ["These values belong to the calculated collinear order, which may well not be the real one, and another order would have others.", "The anisotropy is for 0 K, and includes the dipolar energy. We haven't tested the orbital moments against measurements.", "An element's sites are numbered as they come in the structure.", "The remaining notes are on the crystal's structure and ground state.", "r²SCAN puts the magnetic metals Cr, Fe and Co too low in energy beside many of their compounds, so one that has been made can seem unstable, most of all where that element is among its competing phases.", "r²SCAN can give a metal moments that are too large, or that the real one lacks, and can choose the wrong order."], "caution": "Some of these results are doubtful; see the notes after them.", "values": {"anisotropy_constant_MJ_per_m3": 0.13, "anisotropy_energy_meV_per_magnetic_atom": 0.081, "easy_axis": "c", "direction_is_clear_of_the_k_point_error": false, "spin_magnetisation_T": 0.23, "orbital_moments_μB": {"spins along c": {"Co": 0.089, "Ni1": 0.054, "Ni4": 0.032, "Ni5": 0.009}, "spins along a": {"Co": 0.08, "Ni1": 0.051, "Ni4": 0.029, "Ni5": 0.006}}}, "structure": {"cell": {"a": 3.668, "c": 14.397}, "sites": [["Co", "1a", 0, 0, 0], ["Ni", "1c", 0.5, 0.5, 0], ["Ni", "1d", 0.5, 0.5, 0.5], ["Ni", "2h", 0.5, 0.5, 0.2463], ["Ni", "4i", 0, 0.5, 0.1136], ["Ni", "4i", 0, 0.5, 0.3717], ["Sb", "1b", 0, 0, 0.5], ["Sb", "2g", 0, 0, 0.2399]], "relaxed_in": "r²SCAN", "starting_structure": "a calculated one from the Alexandria database"}, "ground_state": {"method": "r²SCAN", "program": "dft", "energy_above_hull_meV_per_atom": 48, "magnetic_order": "ferromagnetic", "kind_of_order_is_decided_in_this_method": false}, "notes_on_the_results": {"notes": ["Spin–orbit coupling is added to the collinear state by second variation. In r²SCAN the spin moments within atomic spheres are Co 2.09, Ni1 0.82, Ni4 0.40, Ni5 −0.08 μB. The magnetic atoms are taken to be those of Co and Ni1.", "The easy axis comes out as c. Spins at right angles to it, along a, cost 0.081 meV per magnetic atom more, so K = 0.134 MJ/m³, to within about 0.102 from the k-points and how they are summed. K is too near its error, so which direction is easier isn't settled.", "In meV per magnetic atom, the energy along a less that along c is made of −0.003 from spin–orbit coupling in second variation with smearing, +0.124 from removing the smearing and −0.039 from the dipolar fields between the atoms (without a sample's shape). Half the change in each element's spin–orbit energy is Co −0.042, Ni +0.154, Sb −0.109. That splits what two elements cause together equally between them, and would add up to the first part if second order were exact. The shares leave out what removing the smearing adds, so they are at best a rough guide to which element causes the anisotropy.", "Orbital moments are means over a site's atoms, projected on orthogonalised (Löwdin) atomic orbitals, in second variation, and positive where parallel to the atom's spin.", "The anisotropy field 2|K|/M would be 1.44 T and the hardness 1.76, but no field, magnetic hardness or energy product is given as a value, since K's sign isn't settled.", "The elements' parts nearly cancel, so second variation may be far off a self-consistent result.", "The dipolar part is summed over the spin density of the run without spin–orbit coupling. It leaves out each atom's field on itself, taking an atom to be all the points that lie nearest to it.", "In its projected form, r²SCAN sees the spin density only along the direction that is being tested, so a tilt of the spins away from that direction has no exchange field.", "By the DFT code's own check, second variation's spin–orbit part may be off even in sign, through terms of higher order in the coupling or too coarse a k-mesh.", "The finest k-mesh has 5,400 points. The directions' energies are summed on it by tetrahedra, which have no smearing but converge more slowly with the k-mesh. The density, the spin and orbital moments and the elements' shares have a Gaussian smearing of 0.1 eV. The PAW data and the cutoff, of 561 eV, are the defaults of the DFT code.", "The remaining notes are on the crystal's structure and ground state.", "The magnetic order is undecided, since the lowest states are too close to rank with confidence."]}, "run_times": {"this_property": ["r²SCAN single point (16 atoms, 200 k-points, spin-polarised): 44 s on 8 vCPUs (Intel Xeon).", "NumPy and SciPy, dipolar sum over the spin density: 7 s on 8 vCPUs (Intel Xeon).", "r²SCAN single point with force-theorem magnetic anisotropy, continued from the converged state, 2 runs (16 atoms, 200 k-points, spin-polarised): 4.8 min (1,600-point k-mesh for the non-self-consistent bands) and 8.9 min (5,400-point k-mesh for the non-self-consistent bands) on 8 vCPUs (Intel Xeon).", "Together these used 1.9 vCPU-hours."]}}